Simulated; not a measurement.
{"formula": "C10H8Dy2N4O14S", "space_group": "C2/c", "property": "band gap", "method": {"name": "HSE06, without phonons or spin–orbit coupling", "program": "our DFT code", "known_error": "In our tests on crystals other than halides to which it gave 4 to 6 eV, HSE06 missed 14 measured band gaps by 0.4 eV on average, nearly always too narrow, and 28 edges of absorption by as much, either way."}, "notes": ["Real 4f levels can lie within the gap, and absorb light below it.", "Coordinates of k are in the reciprocal axes of the conventional cell.", "The remaining notes are on the crystal's structure and ground state.", "Dy is calculated as trivalent, with its 4f electrons held in the core, so their moment and levels are left out. Its PAW file is pslibrary's, regenerated with an added f projector that was set by agreement with VASP."], "values": {"band_gap_eV": 4.52, "gap_type": "direct", "valence_top_at": "zone-boundary point k = (1, 0, 0)", "conduction_bottom_at": "zone-boundary point k = (1, 0, 0)", "least_direct_gap_eV": 4.52}, "structure": {"cell": {"a": 20.935, "b": 6.584, "c": 12.869, "beta": 108.91}, "sites": [["Dy", "8f", 0.1474, 0.0662, 0.2858], ["C", "8f", 0.0823, 0.4764, 0.0876], ["C", "8f", 0.1261, 0.3894, 0.9596], ["C", "8f", 0.1322, 0.2323, 0.0337], ["C", "8f", 0.1543, 0.4241, 0.8696], ["C", "8f", 0.1646, 0.0318, 0.0446], ["O", "8f", 0.0413, 0.1101, 0.6999], ["O", "8f", 0.0493, 0.1426, 0.333], ["O", "8f", 0.1599, 0.3958, 0.3424], ["O", "8f", 0.173, 0.2744, 0.8255], ["O", "8f", 0.169, 0.0627, 0.633], ["O", "8f", 0.186, 0.041, 0.4728], ["O", "8f", 0.2385, 0.4012, 0.6809], ["N", "8f", 0.0939, 0.4591, 0.4961], ["N", "8f", 0.1054, 0.2897, 0.1134], ["H", "8f", 0.058, 0.4297, 0.6327], ["H", "8f", 0.0795, 0.3244, 0.4563], ["H", "8f", 0.2203, 0.4089, 0.7416], ["H", "8f", 0.2154, 0.2785, 0.6426], ["S", "4e", 0, 0.013, 0.25]], "relaxed_in": "r²SCAN+rVV10", "starting_structure": "a measured one from the Crystallography Open Database"}, "ground_state": {"method": "r²SCAN+rVV10", "program": "our DFT code", "energy_above_hull_meV_per_atom": 103, "band_gap_eV": 3.65, "magnetic_order_without_4f_moments": "none"}, "run_times": {"this_property": ["Our DFT code, HSE06 single point with band energies (78 atoms, 9 k-points, bands at 5 k-points): 6.1 min on 32 vCPUs (AMD EPYC)."]}}